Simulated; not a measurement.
{"series": "Loss of NH2 from MCl(NH2)3 as a radical, in the gas", "what_changes": "the central atom, M", "about": "These values are gathered from the members' own records, and the series may have further members that aren't given here. A pair of members is compared in the methods that have both. The methods disagree on it if two put it in opposite orders, each by more than any stated margin, and it's otherwise too close to tell if one is within that margin. Signs are counted likewise. A percentage is null where the mean size is within the margin. Agreement between methods doesn't show that they're right.", "quantities": [{"quantity": "the reaction's enthalpy at 298 K, in kJ/mol", "methods_and_checks": [{"for": ["TiCl(NH2)3", "ZrCl(NH2)3", "HfCl(NH2)3"], "about": "Single points, in Gaussian bases, on PBE0-D3(BJ) structures, with shared vibrational and spin–orbit terms. CCSD(T) is in a triple-zeta basis, with MP2's correction to quadruple zeta. A member may never have been made. The check that follows covers only the members that are marked as within it. On 30 measured transition metals' bond enthalpies (nearly all to F, Cl or methyl, and none of them to Zr or Hf), ωB97M-V is off by a mean of 18 kJ/mol (4.8%), and passes the marks that were set beforehand."}, {"for": ["SiCl(NH2)3", "GeCl(NH2)3", "SnCl(NH2)3"], "about": "Single points, in Gaussian bases, on PBE0-D3(BJ) structures, with shared vibrational and spin–orbit terms. CCSD(T) is in a triple-zeta basis, with MP2's correction to quadruple zeta. A member may never have been made. The check that follows covers only the members that are marked as within it. On 36 measured main-group bond enthalpies (nearly all to H, halogens or alkyls, and none of them to Ga or In), ωB97M-V is off by a mean of 10 kJ/mol (3.1%), and passes the marks that were set beforehand."}], "members": [{"member": "TiCl(NH2)3", "ωB97M-V": 336.1, "PBE0-D3(BJ)": 339.0, "r²SCAN-D4": 355.0, "ωB97M(2)": 355.0, "CCSD(T)": 358.0}, {"member": "ZrCl(NH2)3", "ωB97M-V": 418.0, "PBE0-D3(BJ)": 404.8, "r²SCAN-D4": 398.4, "ωB97M(2)": 418.2, "CCSD(T)": 414.6}, {"member": "HfCl(NH2)3", "ωB97M-V": 447.3, "PBE0-D3(BJ)": 431.2, "r²SCAN-D4": 425.1, "ωB97M(2)": 447.8, "CCSD(T)": 444.4}, {"member": "SiCl(NH2)3", "ωB97M-V": 474.7, "PBE0-D3(BJ)": 447.3, "r²SCAN-D4": 436.4, "ωB97M(2)": 474.1, "CCSD(T)": 466.8}, {"member": "GeCl(NH2)3", "ωB97M-V": 361.8, "PBE0-D3(BJ)": 350.4, "r²SCAN-D4": 336.2, "ωB97M(2)": 371.3, "CCSD(T)": 368.6}, {"member": "SnCl(NH2)3", "ωB97M-V": 306.1, "PBE0-D3(BJ)": 290.6, "r²SCAN-D4": 273.9, "ωB97M(2)": 313.4, "CCSD(T)": 307.8}], "agreement": {"margin": 4.0, "all methods": {"on_each_member's_sign": {"agree": 6, "disagree": 0}, "on_each_pair's_order": {"agree": 14, "disagree": 1}}, "PBE0-D3(BJ) against ωB97M-V": {"on_each_member's_sign": {"agree": 6, "disagree": 0}, "on_each_pair's_order": {"agree": 15, "disagree": 0}, "mean_difference": -13.5, "mean_absolute_difference_as_percent_of_the_mean_size": 3.7, "mean_absolute_difference_in_changes_between_members_as_percent_of_their_mean_size": 13.6}, "r²SCAN-D4 against ωB97M-V": {"on_each_member's_sign": {"agree": 6, "disagree": 0}, "on_each_pair's_order": {"agree": 14, "disagree": 1}, "mean_difference": -19.8, "mean_absolute_difference_as_percent_of_the_mean_size": 6.7, "mean_absolute_difference_in_changes_between_members_as_percent_of_their_mean_size": 26.5}, "ωB97M(2) against ωB97M-V": {"on_each_member's_sign": {"agree": 6, "disagree": 0}, "on_each_pair's_order": {"agree": 15, "disagree": 0}, "mean_difference": 5.97, "mean_absolute_difference_as_percent_of_the_mean_size": 1.6, "mean_absolute_difference_in_changes_between_members_as_percent_of_their_mean_size": 10.7}, "CCSD(T) against ωB97M-V": {"on_each_member's_sign": {"agree": 6, "disagree": 0}, "on_each_pair's_order": {"agree": 15, "disagree": 0}, "mean_difference": 2.7, "mean_absolute_difference_as_percent_of_the_mean_size": 1.9, "mean_absolute_difference_in_changes_between_members_as_percent_of_their_mean_size": 14.9}}}, {"quantity": "the length of the bond that breaks, in Å", "methods_and_checks": ["Relaxed in PBE0-D3(BJ), in the DFT code. On 33 measured gas-phase bond lengths, PBE0-D3(BJ) is off by a mean of 0.009 Å (0.5%), and passes the marks that were set beforehand."], "members": [{"member": "TiCl(NH2)3", "PBE0-D3(BJ)": 1.872}, {"member": "ZrCl(NH2)3", "PBE0-D3(BJ)": 2.025}, {"member": "HfCl(NH2)3", "PBE0-D3(BJ)": 2.012}, {"member": "SiCl(NH2)3", "PBE0-D3(BJ)": 1.705}, {"member": "GeCl(NH2)3", "PBE0-D3(BJ)": 1.811}, {"member": "SnCl(NH2)3", "PBE0-D3(BJ)": 2.009}]}]}